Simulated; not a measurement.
{"series": "Responses to fields and strains: AlN with 4 Mg on cation sites and 4 X on cation sites, in a cell of 48 formula units, as a film at 0% strain", "what_changes": "the element X", "about": "These values are gathered from the members' own records, and the series may have further members that aren't given here. A pair of members is compared in the methods that have both. The methods disagree on it if two put it in opposite orders, each by more than any stated margin, and it's otherwise too close to tell if one is within that margin. Signs are counted likewise. A percentage is null where the mean size is within the margin. Agreement between methods doesn't show that they're right.", "quantities": [{"quantity": "the wurtzite phase's static permittivity along c", "methods_and_checks": ["DFT, for one domain at 0 K, from structures that the learned potential PET-MAD proposed. Each functional has its own relaxations. Against measurements, the static permittivity of stress-free cells in r²SCAN+rVV10 had errors of −35 to +15% (9 values) in AlN and its alloys."], "members": [{"member": "Ti", "r²SCAN+rVV10": 10.92, "r²SCAN": 10.94, "PBEsol": 11.77, "LDA": 11.51}, {"member": "Zr", "r²SCAN+rVV10": 11.14, "r²SCAN": 11.17, "PBEsol": 11.98, "LDA": 11.68}, {"member": "Hf", "r²SCAN+rVV10": 10.76, "r²SCAN": 10.79, "PBEsol": 11.57, "LDA": 11.28}, {"member": "Si", "r²SCAN+rVV10": 9.31, "r²SCAN": 9.34, "PBEsol": 9.99, "LDA": 9.73}], "agreement": {"margin": 0.05, "all methods": {"on_each_member's_sign": {"agree": 4, "disagree": 0}, "on_each_pair's_order": {"agree": 6, "disagree": 0}}, "r²SCAN against r²SCAN+rVV10": {"on_each_member's_sign": {"agree": 4, "disagree": 0}, "on_each_pair's_order": {"agree": 6, "disagree": 0}, "mean_difference": 0.0275, "mean_absolute_difference_as_percent_of_the_mean_size": 0.3, "mean_absolute_difference_in_changes_between_members_as_percent_of_their_mean_size": 0.5}, "PBEsol against r²SCAN+rVV10": {"on_each_member's_sign": {"agree": 4, "disagree": 0}, "on_each_pair's_order": {"agree": 6, "disagree": 0}, "mean_difference": 0.795, "mean_absolute_difference_as_percent_of_the_mean_size": 7.5, "mean_absolute_difference_in_changes_between_members_as_percent_of_their_mean_size": 9.6}, "LDA against r²SCAN+rVV10": {"on_each_member's_sign": {"agree": 4, "disagree": 0}, "on_each_pair's_order": {"agree": 6, "disagree": 0}, "mean_difference": 0.517, "mean_absolute_difference_as_percent_of_the_mean_size": 4.9, "mean_absolute_difference_in_changes_between_members_as_percent_of_their_mean_size": 9.4}}}, {"quantity": "the wurtzite phase's e33, in C/m²", "methods_and_checks": ["DFT, for one domain at 0 K, from structures that the learned potential PET-MAD proposed. Each functional has its own relaxations. Against measurements, the constants e of stress-free cells in r²SCAN+rVV10 had errors of −13 to +24% (14 values) in AlN and its alloys."], "members": [{"member": "Ti", "r²SCAN+rVV10": 1.83, "r²SCAN": 1.77, "PBEsol": 1.93, "LDA": 2.02}, {"member": "Zr", "r²SCAN+rVV10": 1.92, "r²SCAN": 1.86, "PBEsol": 2.01, "LDA": 2.1}, {"member": "Hf", "r²SCAN+rVV10": 1.91, "r²SCAN": 1.85, "PBEsol": 2.0, "LDA": 2.08}, {"member": "Si", "r²SCAN+rVV10": 1.49, "r²SCAN": 1.44, "PBEsol": 1.57, "LDA": 1.64}], "agreement": {"margin": 0.015, "all methods": {"on_each_member's_sign": {"agree": 4, "disagree": 0}, "on_each_pair's_order": {"agree": 5, "disagree": 0, "too_close_to_tell": 1}}, "r²SCAN against r²SCAN+rVV10": {"on_each_member's_sign": {"agree": 4, "disagree": 0}, "on_each_pair's_order": {"agree": 5, "disagree": 0, "too_close_to_tell": 1}, "mean_difference": -0.0575, "mean_absolute_difference_as_percent_of_the_mean_size": 3.2, "mean_absolute_difference_in_changes_between_members_as_percent_of_their_mean_size": 2.2}, "PBEsol against r²SCAN+rVV10": {"on_each_member's_sign": {"agree": 4, "disagree": 0}, "on_each_pair's_order": {"agree": 5, "disagree": 0, "too_close_to_tell": 1}, "mean_difference": 0.09, "mean_absolute_difference_as_percent_of_the_mean_size": 5.0, "mean_absolute_difference_in_changes_between_members_as_percent_of_their_mean_size": 4.4}, "LDA against r²SCAN+rVV10": {"on_each_member's_sign": {"agree": 4, "disagree": 0}, "on_each_pair's_order": {"agree": 5, "disagree": 0, "too_close_to_tell": 1}, "mean_difference": 0.173, "mean_absolute_difference_as_percent_of_the_mean_size": 9.7, "mean_absolute_difference_in_changes_between_members_as_percent_of_their_mean_size": 9.5}}}, {"quantity": "the wurtzite phase's d33 with its plane clamped, in pm/V", "methods_and_checks": ["DFT, for one domain at 0 K, from structures that the learned potential PET-MAD proposed. Each functional has its own relaxations. Against measurements, the constants d of stress-free cells in r²SCAN+rVV10 had errors of −22 to +28% (9 values) in AlN and its alloys."], "members": [{"member": "Ti", "r²SCAN+rVV10": 5.88, "r²SCAN": 5.68, "PBEsol": 6.79, "LDA": 6.83}, {"member": "Zr", "r²SCAN+rVV10": 6.31, "r²SCAN": 6.11, "PBEsol": 7.27, "LDA": 7.28}, {"member": "Hf", "r²SCAN+rVV10": 6.26, "r²SCAN": 6.07, "PBEsol": 7.17, "LDA": 7.15}, {"member": "Si", "r²SCAN+rVV10": 4.11, "r²SCAN": 3.97, "PBEsol": 4.7, "LDA": 4.68}], "agreement": {"margin": 0.05, "all methods": {"on_each_member's_sign": {"agree": 4, "disagree": 0}, "on_each_pair's_order": {"agree": 5, "disagree": 0, "too_close_to_tell": 1}}, "r²SCAN against r²SCAN+rVV10": {"on_each_member's_sign": {"agree": 4, "disagree": 0}, "on_each_pair's_order": {"agree": 5, "disagree": 0, "too_close_to_tell": 1}, "mean_difference": -0.182, "mean_absolute_difference_as_percent_of_the_mean_size": 3.2, "mean_absolute_difference_in_changes_between_members_as_percent_of_their_mean_size": 2.7}, "PBEsol against r²SCAN+rVV10": {"on_each_member's_sign": {"agree": 4, "disagree": 0}, "on_each_pair's_order": {"agree": 5, "disagree": 0, "too_close_to_tell": 1}, "mean_difference": 0.843, "mean_absolute_difference_as_percent_of_the_mean_size": 14.9, "mean_absolute_difference_in_changes_between_members_as_percent_of_their_mean_size": 15.9}, "LDA against r²SCAN+rVV10": {"on_each_member's_sign": {"agree": 4, "disagree": 0}, "on_each_pair's_order": {"agree": 5, "disagree": 0, "too_close_to_tell": 1}, "mean_difference": 0.845, "mean_absolute_difference_as_percent_of_the_mean_size": 15.0, "mean_absolute_difference_in_changes_between_members_as_percent_of_their_mean_size": 18.1}}}, {"quantity": "the wurtzite phase's thickness coupling kt², in %", "methods_and_checks": ["DFT, for one domain at 0 K, from structures that the learned potential PET-MAD proposed. Each functional has its own relaxations. Against measurements, the coupling of stress-free cells in r²SCAN+rVV10 had errors of −4 to +94% (7 values) in AlN and its alloys."], "members": [{"member": "Ti", "r²SCAN+rVV10": 10.0, "r²SCAN": 9.4, "PBEsol": 11.2, "LDA": 11.9}, {"member": "Zr", "r²SCAN+rVV10": 10.9, "r²SCAN": 10.3, "PBEsol": 12.1, "LDA": 12.9}, {"member": "Hf", "r²SCAN+rVV10": 11.1, "r²SCAN": 10.5, "PBEsol": 12.3, "LDA": 12.9}, {"member": "Si", "r²SCAN+rVV10": 6.9, "r²SCAN": 6.5, "PBEsol": 7.7, "LDA": 8.2}], "agreement": {"margin": 0.15, "all methods": {"on_each_member's_sign": {"agree": 4, "disagree": 0}, "on_each_pair's_order": {"agree": 5, "disagree": 0, "too_close_to_tell": 1}}, "r²SCAN against r²SCAN+rVV10": {"on_each_member's_sign": {"agree": 4, "disagree": 0}, "on_each_pair's_order": {"agree": 6, "disagree": 0}, "mean_difference": -0.55, "mean_absolute_difference_as_percent_of_the_mean_size": 5.7, "mean_absolute_difference_in_changes_between_members_as_percent_of_their_mean_size": 4.4}, "PBEsol against r²SCAN+rVV10": {"on_each_member's_sign": {"agree": 4, "disagree": 0}, "on_each_pair's_order": {"agree": 6, "disagree": 0}, "mean_difference": 1.1, "mean_absolute_difference_as_percent_of_the_mean_size": 11.3, "mean_absolute_difference_in_changes_between_members_as_percent_of_their_mean_size": 8.9}, "LDA against r²SCAN+rVV10": {"on_each_member's_sign": {"agree": 4, "disagree": 0}, "on_each_pair's_order": {"agree": 5, "disagree": 0, "too_close_to_tell": 1}, "mean_difference": 1.75, "mean_absolute_difference_as_percent_of_the_mean_size": 18.0, "mean_absolute_difference_in_changes_between_members_as_percent_of_their_mean_size": 16.3}}}, {"quantity": "the wurtzite phase's C33, in GPa", "methods_and_checks": ["DFT, for one domain at 0 K, from structures that the learned potential PET-MAD proposed. Each functional has its own relaxations. Against measurements, the stiffness of stress-free cells in r²SCAN+rVV10 had errors of −16 to +14% (19 values) in AlN and its alloys."], "members": [{"member": "Ti", "r²SCAN+rVV10": 312.0, "r²SCAN": 312.0, "PBEsol": 285.0, "LDA": 296.0}, {"member": "Zr", "r²SCAN+rVV10": 304.0, "r²SCAN": 304.0, "PBEsol": 277.0, "LDA": 288.0}, {"member": "Hf", "r²SCAN+rVV10": 305.0, "r²SCAN": 305.0, "PBEsol": 278.0, "LDA": 290.0}, {"member": "Si", "r²SCAN+rVV10": 363.0, "r²SCAN": 362.0, "PBEsol": 334.0, "LDA": 349.0}], "agreement": {"margin": 1.5, "all methods": {"on_each_member's_sign": {"agree": 4, "disagree": 0}, "on_each_pair's_order": {"agree": 5, "disagree": 0, "too_close_to_tell": 1}}, "r²SCAN against r²SCAN+rVV10": {"on_each_member's_sign": {"agree": 4, "disagree": 0}, "on_each_pair's_order": {"agree": 5, "disagree": 0, "too_close_to_tell": 1}, "mean_difference": -0.25, "mean_absolute_difference_as_percent_of_the_mean_size": 0.1, "mean_absolute_difference_in_changes_between_members_as_percent_of_their_mean_size": 1.6}, "PBEsol against r²SCAN+rVV10": {"on_each_member's_sign": {"agree": 4, "disagree": 0}, "on_each_pair's_order": {"agree": 5, "disagree": 0, "too_close_to_tell": 1}, "mean_difference": -27.5, "mean_absolute_difference_as_percent_of_the_mean_size": 8.6, "mean_absolute_difference_in_changes_between_members_as_percent_of_their_mean_size": 3.3}, "LDA against r²SCAN+rVV10": {"on_each_member's_sign": {"agree": 4, "disagree": 0}, "on_each_pair's_order": {"agree": 5, "disagree": 0, "too_close_to_tell": 1}, "mean_difference": -15.2, "mean_absolute_difference_as_percent_of_the_mean_size": 4.8, "mean_absolute_difference_in_changes_between_members_as_percent_of_their_mean_size": 3.8}}}]}